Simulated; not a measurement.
{"formula": "Cs2RaAm2O7", "space_group": "I4/mmm", "property": "effective masses", "method": {"name": "r²SCAN without spin–orbit coupling or phonons, as the bare bands' conductivity masses, averaged over each edge's carriers at 300 K", "program": "The DFT code and BoltzTraP2 26.3.1"}, "notes": ["A carrier's mass is the harmonic mean over directions.", "The distance to the next band is the least at one k-point, among the states within 0.1 eV of the edge.", "The masses are averaged over magnetic domains.", "The moments are held in their order, which a real crystal may have lost at 300 K. Another order, even of nearly the same energy, can halve or double a heavy mass.", "Values are capped at 50 mₑ. A heavier mass is only rough, and the interpolation's noise can make it far too light.", "In reality an actinide's 5f bands are much changed by spin–orbit coupling and by correlation, which are left out, so the figures for any edge that is made of them are only a rough guide.", "The remaining notes are on the crystal's structure and ground state.", "Nearly all the compounds of Am and Ra from which the hull is built are copies of like elements' compounds, so a missing competing phase is likelier than usual.", "A partly filled 5f shell has several states in r²SCAN, and a calculation can end in one that is up to 0.1 eV per atom above the lowest, with another gap and another ranking of the magnetic orders. In our tests against measurement, r²SCAN bound trivalent americium too weakly, by about 0.8 eV for each Am atom, and tetravalent by 0.4. So it can make americium divalent where it really isn't.", "r²SCAN puts the filled 5f levels of americium too high and the empty ones too low, so the real gap may be much wider than r²SCAN's, as it was by 1.5 to 2 eV in our tests of three dioxides.", "With spin–orbit coupling a gap in r²SCAN is usually too narrow, so it needn't be nearer the real one than the gap without.", "r²SCAN can choose the wrong magnetic order, or give one to a crystal that really has none."], "caution": "Some of these results are doubtful; see the notes after them.", "structure": {"cell": {"a": 4.377, "c": 23.591}, "sites": [["Cs", "4e", 0, 0, 0.1913], ["Ra", "2a", 0, 0, 0], ["Am", "4e", 0, 0, 0.4081], ["O", "2b", 0, 0, 0.5], ["O", "4e", 0, 0, 0.3252], ["O", "8g", 0, 0.5, 0.0862]], "relaxed_in": "r²SCAN", "starting_structure": "a guess, made by putting other elements into another crystal's structure, with its cell estimated from like compounds, by learned potentials and a fit to DFT's volumes"}, "values": {"electron_mass_mₑ": 3.9, "electron_masses_by_direction_mₑ": {"in the ab plane": 2.6, "along c": "over 50"}, "electron_density_of_states_mass_mₑ": 19, "effective_density_of_conduction_states_at_300_K_per_cm3": 2.1e+21, "distance_to_the_next_conduction_band_of_its_spin_eV": 0.0, "hole_mass_mₑ": 5.4, "hole_masses_by_direction_mₑ": {"in the ab plane": 3.7, "along c": "over 50"}, "hole_density_of_states_mass_mₑ": 11, "effective_density_of_valence_states_at_300_K_per_cm3": 9e+20, "distance_to_the_next_valence_band_of_its_spin_eV": 0.0}, "ground_state": {"method": "r²SCAN", "program": "dft", "energy_above_hull_meV_per_atom": 0, "magnetic_order": "antiferromagnetic"}, "notes_on_the_results": {"notes": ["Electrons: 2.62 mₑ in the ab plane and 1400 along c, with a harmonic mean of 3.92. Their density-of-states mass, with all bands and valleys, is 19.4 mₑ. At the edge's own wavevector, the next band of its spin lies 0.02 eV higher. Among the states within 0.1 eV of the edge, that vertical distance falls to zero.", "Holes: 3.66 mₑ in the ab plane and 180 along c, with a harmonic mean of 5.44. Their density-of-states mass, with all bands and valleys, is 10.9 mₑ. At the edge's own wavevector, the next band of its spin lies 0.04 eV lower. Among the states within 0.1 eV of the edge, that vertical distance falls to zero.", "The gap of these bands, 1.16 eV, is well under HSE06's, 2.77, so their edges may be other states than the real ones, or have other shapes.", "The magnetic cell is twice as large as the crystal's primitive cell. That folds the bands, so the next band can be the same one, brought from another wavevector.", "The remaining notes are on the crystal's structure and ground state.", "The ground state's moments on americium are the spins alone, without the orbital moments that spin–orbit coupling brings. The real moments on americium, and their order, may be quite different, or they may vanish."], "on_the_method": {"known_error": "We have no test on magnets or on bands as narrow as its electrons' and holes', whose masses depend strongly on the functional, and whose real carriers often hop as small polarons."}}, "run_times": {"this_property": ["r²SCAN single point with band energies, 6 runs (24 atoms, 100 k-points, spin-polarised): from 25 s (bands at 35 k-points) to 5.2 min (bands at 320 k-points) on 16 vCPUs, summing to 17 min.", "BoltzTraP2, band interpolation and Boltzmann transport (24 atoms, 26 bands, 456 irreducible k-points): 8 s on 4 vCPUs (Intel Xeon).", "Together these used 4.5 vCPU-hours."]}}